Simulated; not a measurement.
{"formula": "Mg2Ni5P3", "space_group": "Cmc2_1", "property": "plasma frequency and Fermi velocity", "method": {"name": "r²SCAN", "program": "The DFT code and BoltzTraP2 26.3.1", "known_error": "In our tests on 28 metals, its plasma frequencies missed the measured ones by 13% in the median and were mostly too high, most of all in the magnets Fe and FeSn, at 1.7 and 2.6 times the measured."}, "notes": ["BoltzTraP2 interpolated the bands from 1008 irreducible k-points. The sums over the Fermi surface are at 300 K, without spin–orbit coupling. The plasma frequency is Drude's, unscreened. All electrons are taken to have one mean free path λ, which isn't calculated. Correlations that make electrons heavier are left out."], "values": {"plasma_frequency_eV": 2.78, "rms_fermi_velocity_1e5_m_per_s": 2.65, "resistivity_times_mean_free_path_1e-16_ohm_m2": 18.9, "lowest_plasma_frequency_eV": 1.7, "highest_plasma_frequency_eV": 3.86, "resistivity_times_mean_free_path_along_best_axis_1e-16_ohm_m2": 10.5, "resistivity_times_mean_free_path_along_worst_axis_1e-16_ohm_m2": 44.1}, "structure": {"cell": {"a": 3.75, "b": 21.477, "c": 6.217}, "sites": [["Mg", "4a", 0, 0.0236, 0], ["Mg", "4a", 0, 0.3261, 0.0079], ["Ni", "4a", 0, 0.0911, 0.3921], ["Ni", "4a", 0, 0.2086, 0.851], ["Ni", "4a", 0, 0.2189, 0.2469], ["Ni", "4a", 0, 0.3739, 0.4817], ["Ni", "4a", 0, 0.4441, 0.1532], ["P", "4a", 0, 0.1121, 0.7386], ["P", "4a", 0, 0.2705, 0.554], ["P", "4a", 0, 0.4491, 0.7732]], "relaxed_in": "r²SCAN", "starting_structure": "a calculated one from the Alexandria database"}, "ground_state": {"method": "r²SCAN", "program": "dft", "energy_above_hull_meV_per_atom": 74, "magnetic_order": "none"}, "notes_on_the_results": {"notes": ["The plasma frequency is 3.86 eV along a, 2.32 along c and 1.70 along b, with a root mean square of 2.78. On their own k-mesh, these sums have 0.53 states per eV and atom at the Fermi level.", "The resistivity times λ is 10.5 × 10⁻¹⁶ Ω m² along a, 24.9 along c and 44.1 along b, with a harmonic mean of 18.9."]}, "run_times": {"this_property": ["r²SCAN single point with band energies, 8 runs (20 atoms, 240 k-points): from 42 s (bands at 80 k-points) to 3.0 min (bands at 320 k-points) on 16 vCPUs, summing to 13 min.", "BoltzTraP2, band interpolation and Boltzmann transport, 4 runs (20 atoms, 12 bands): from 3 s (80 irreducible k-points) to 7 s (1,008 irreducible k-points) on 4 vCPUs (AMD EPYC), summing to 17 s.", "Together these used 3.6 vCPU-hours."]}}